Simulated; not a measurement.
{"formula": "Ga2S3", "space_group": "Cc", "property": "electric field gradients and quadrupole couplings", "method": {"name": "r²SCAN", "program": "dft", "known_error": "In our tests on 74 crystals, 83 quadrupole couplings of various elements lay typically 10% from the measured ones, and within 25% four times in five, though small ones can be far off."}, "notes": ["The gradients are for atoms at rest. Vzz is the tensor's principal value of largest size. A coupling is the size of eQVzz/h, for the isotope's tabulated quadrupole moment Q (Stone, IAEA, INDC(NDS)-0833, 2021). A site's number counts its element's sites in the structure's order.", "The remaining notes are on the crystal's structure and ground state.", "The gap in r²SCAN is typically 20 to 30% too narrow, by our tests."], "values": {"sites": {"Ga1": {"Vzz_1e21_V_per_m2": -5.99, "asymmetry": 0.12, "Vzz_axis": "towards a neighbouring S", "isotope": "69Ga", "quadrupole_coupling_size_MHz": 24.8, "highest_NQR_line_MHz": 12.4}, "Ga2": {"Vzz_1e21_V_per_m2": -5.72, "asymmetry": 0.39, "Vzz_axis": "towards a neighbouring S", "isotope": "69Ga", "quadrupole_coupling_size_MHz": 23.7, "highest_NQR_line_MHz": 12.1}, "S1": {"Vzz_1e21_V_per_m2": -10.4, "asymmetry": 0.06, "isotope": "33S", "quadrupole_coupling_size_MHz": 17.5, "highest_NQR_line_MHz": 8.76}, "S2": {"Vzz_1e21_V_per_m2": -14.6, "asymmetry": 0.57, "isotope": "33S", "quadrupole_coupling_size_MHz": 24.5, "highest_NQR_line_MHz": 12.9}, "S3": {"Vzz_1e21_V_per_m2": -10.3, "asymmetry": 0.11, "isotope": "33S", "quadrupole_coupling_size_MHz": 17.2, "highest_NQR_line_MHz": 8.63}}}, "structure": {"cell": {"a": 11.254, "b": 6.458, "c": 7.059, "beta": 121.07}, "sites": [["Ga", "4a", 0, 0.0664, 0], ["Ga", "4a", 0.1591, 0.4023, 0.4903], ["S", "4a", 0.0303, 0.4128, 0.1076], ["S", "4a", 0.2021, 0.0893, 0.6343], ["S", "4a", 0.3631, 0.413, 0.117]], "relaxed_in": "r²SCAN", "starting_structure": "a measured one from the Crystallography Open Database"}, "ground_state": {"method": "r²SCAN", "program": "dft", "energy_above_hull_meV_per_atom": 0, "magnetic_order": "none"}, "notes_on_the_results": {"notes": ["By Löwdin's projections, Ga1's p orbital along the axis of Vzz holds 0.58 electrons, and the two across it 0.53 each on average; Ga2's p orbital along the axis of Vzz holds 0.57 electrons, and the two across it 0.54 each on average. These counts move charge from anions to cations, so they compare only between sites with like neighbours, and to about 0.03 electron. So small an imbalance says little about the gradient."]}, "run_times": {"this_property": ["r²SCAN single point with electric field gradients (10 atoms, 180 k-points): 9 s on 4 vCPUs (AMD EPYC).", "r²SCAN single point (10 atoms, 180 k-points): 15 s on 4 vCPUs (AMD EPYC).", "Together these used 96 vCPU-seconds."]}}